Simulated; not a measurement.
{"fragment": "TiBr", "formula": "TiBr", "face": "Al₃Ti(110)", "about": "Part of a network of reactions for the thermal atomic layer deposition of Al3Ti on itself. The slab was cut from the crystal at rev-vdW-DF2's lattice (a = 3.833, c = 8.610 Å), and is 8.1 Å thick, with its lowest 57% of atoms held and Al outermost. In rev-vdW-DF2 it had the lowest surface energy of 23 endings of 9 low-index faces that aren't polar, each in its smallest cell, at chemical potentials midway between those of the film's equilibria with its two neighbouring solids. In rev-vdW-DF2's tests of this slab with Cl, CO and an adatom, a finer k-mesh than the energies' moved an energy of adsorption by up to 0.03 eV (1.9%), a wider cell (where the site was the same) by 0.007 eV (0.5%), and more held layers by 0.07 eV (4.5%), where the percentages are of those energies' mean size.", "method": "Plane-wave PAW DFT. rev-vdW-DF2 made the structures and vibrations, from starts that learned potentials proposed, and r²SCAN+rVV10, optB88-vdW and RPBE are single points on those structures. optB88-vdW is close kin to rev-vdW-DF2, so their agreement shows little, and RPBE has no dispersion, so it binds large fragments too weakly. A star marks what is adsorbed. Each fragment is alone in its cell on a clean face, where a film that grows is crowded and rough. Energies are electronic, with no zero-point energy unless they say so. The slab is Al66Ti18, with its lowest 48 atoms held, in a cell of 1.40 nm² by 25 Å, with a dipole correction. Its k-mesh is 2×2 shifted for structures and 3×3 shifted for energies, which are extrapolated from a Gaussian smearing of 0.2 eV. Each energy had a search for lower electronic states. rev-vdW-DF2's also tested for a magnet, and the other methods have spin only where it found one. Free molecules and solids were relaxed in rev-vdW-DF2 too, in cells and meshes of their own, and each method has one cutoff for them and the slab. Atoms count as bonded within 1.22 times the sum of their covalent radii plus 0.1 Å, and hollows of different stacking aren't told apart. Wavenumbers are with the slab held still, so by the reduced mass the stretch of a bond to one of its atoms is too low, by up to about half where that atom is much the lighter.", "search": "The learned potential PET-MAD relaxed 40 starts, which were made by docking it at random sites. It then tried 16 changes to the lowest. Another learned potential relaxed 48 more starts. DFT relaxed 5 of the proposed structures.", "known_errors": ["Against 9 binding energies of H, O and small molecules on Ru, Rh and Ir, derived from measurements, the mean absolute error was 0.33 eV (29% of the mean size) in rev-vdW-DF2, 0.49 (43%) in r²SCAN+rVV10, 0.33 (29%) in optB88-vdW and 0.29 (25%) in RPBE. In rev-vdW-DF2, all of them were too strong. RPBE's error is mostly that of NH₃ and two alkanes, which it binds too weakly or not at all. In rev-vdW-DF2, 7 differences between them of over 0.2 eV (0.61 on average) were 25% off, and 100% had the right sign. So rev-vdW-DF2 missed our pass mark (0.2 eV and 25%, with differences under 50% off and 85% right in sign). Trends between faces are barely tested. No measured case had a halogen, a precursor or a large ligand, or was on Mo or a compound.", "In all 26 whole reactions that were checked against tabulated enthalpies (of metal halides, carbonyls and RuO₄), all four methods put the way from the gaseous precursor to the film too far uphill, by a mean 1.6 to 1.9 eV a molecule (47% to 57% of the mean size). Their spread doesn't show this error, and how it's shared among the steps is unknown.", "A random 75 early fragments were searched again, about three times as hard and from another seed. In rev-vdW-DF2 that found a state over 0.1 eV lower (3% of a mean formation energy) in 6 of them, by at most 0.8 eV. The larger ones among them had had about 50 to 65 starts on PET-MAD, where later ones have 112."], "formation_energy_eV": {"reaction": "Ti(solid) + HBr(g) → TiBr* + 0.5 H2(g)", "rev-vdW-DF2": -1.6, "r²SCAN+rVV10": -1.99, "optB88-vdW": -1.68, "RPBE": -1.57, "range": "0.42 eV, 25% of their mean size (0.39 eV without RPBE)", "signs": "agree"}, "in_rev-vdW-DF2": {"bonded": "Ti to 5 Al", "bonds_to_the_slab_Å": {"Ti1–Al(s)": [2.63, 2.79, 2.79, 2.79, 2.79]}, "own_bonds_Å": {"Ti1–Br2": 2.37}, "bader_charge_e": 0.41, "bader_charges_e": {"Ti1": 1.0, "Br2": -0.59}, "work_function_eV": {"clean": 4.3, "with_it": 4.76}, "moment_of_the_cell_μB": 0.65, "largest_move_of_a_slab_atom_Å": 0.27, "wavenumbers_cm-1": "16 21 111 119 184 353", "poses_and_their_eV_above_it_on_the_structures_mesh": [["Ti to 5 Al", 0.0], ["Ti to 4 Al and 1 Ti; Br to 1 Al", 0.08]], "structure_Å": "Ti1 0.00 0.00 1.26; Br2 -0.01 0.00 3.63; Al(s) 0.00 0.00 -1.37; Al(s) -1.33 2.14 0.05; Al(s) 1.33 -2.14 0.05; Al(s) 1.33 2.14 0.05; Al(s) -1.33 -2.14 0.05"}, "doubts": ["Some of these results are doubtful; see the notes after them."], "notes_on_the_results": {"doubts": ["It had the program's warning on its electronic state: unconfirmed state."]}, "run_times": ["a search for a fragment's poses with the learned potential PET-MAD (86 atoms): 97 s on 16 vCPUs (AMD EPYC).", "relaxations with a learned potential, and not DFT (86 atoms): 7 s on one shared H100.", "rev-vdW-DF2 relaxation of a slab, 6 runs (84 to 86 atoms): 22 to 354 s each on 16 vCPUs (AMD EPYC, Intel Xeon).", "rev-vdW-DF2 single point on a slab, with a search for lower electronic states, 4 runs (84 to 86 atoms): 16 to 228 s each on 16 vCPUs (AMD EPYC, Intel Xeon).", "r²SCAN+rVV10 single point on a slab, with a search for lower electronic states, 2 runs (84 to 86 atoms): 87 to 914 s each on 16 vCPUs (AMD EPYC).", "optB88-vdW single point on a slab, with a search for lower electronic states, 2 runs (84 to 86 atoms): 23 to 266 s each on 16 vCPUs (AMD EPYC, Intel Xeon).", "RPBE single point on a slab, with a search for lower electronic states, 2 runs (84 to 86 atoms): 21 to 95 s each on 16 vCPUs (AMD EPYC).", "rev-vdW-DF2 force constants of an adsorbate by finite differences in the DFT code (86 atoms): 239 s on 16 vCPUs (AMD EPYC)."]}